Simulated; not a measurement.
{"material": "amorphous SiO₂/largely crystalline HfO₂ with an oxide layer of 75% La and 25% Sn", "family": "dipole layers between amorphous silica and largely crystalline hafnia", "design": {"dopant": "Sn", "codopant": "La", "share": 75}, "added_cations_1e14_per_cm2": {"La": 5.44, "Sn": 1.81}, "method": "Learned potentials made this structure. NEP89 quenched the two films, and PET-MAD relaxed them, and then, with every mass set to 25 u, melted the middle of the stack at 5000 K, held it at 3200 K for 4.5 ps, cooled it to 1400 K in 9 ps and then to 100 K, and relaxed it. r²SCAN at 500 eV (PAW, Γ point, dipole correction) then relaxed it for up to 12 steps, towards 0.12 eV/Å. Atoms tagged 0 stayed where the potentials put them, and those tagged 2 moved as one body. The undoped stacks' and crystalline oxides' values were calculated beforehand in the DFT code, with the same PAW files. A threshold shift is the vacuum step of a blank, which is the same stack with a layer of HfO₂, less this stack's.", "check_against_measurements": "This method missed its check: for six elements, differences between mean shifts were 0.32 V off, where 0.25 was allowed and predicting no change gives 0.44. That supports a large change's direction, and not its size. The other quantities are unchecked. No measured shift was compared for Sn.", "limits": "There is no silicon channel, gate metal or fixed charge, and the layer was put at the interface by hand. The potentials have no explicit long-range electrostatics. PET-MAD's energies favour large dipoles more than r²SCAN's do, so it probably exaggerates differences between layers. The slab's free faces can set its gap. The melt's height is fixed by an assumed volume for each oxide, which the added thickness mostly repeats.", "note": "This is one small glass. Its step scatters from glass to glass by 0.6 to 1.2 V, depending on the layer, so only the mean of many is a prediction. A state's shares are as the DFT code divides it among the atoms, and another division would give other shares.", "zero_of_the_shifts": "The blank only adds HfO₂ to HfO₂, which should shift nothing, yet its vacuum step lies 0.26 ± 0.05 V from that of the stack with no layer, for an unknown cause. So the zero of these shifts is unsure by about that much, and those from the blank were mostly more negative than the measured ones.", "threshold_shift_of_all_cells_V": {"mean": -0.511, "standard_error": 0.065, "cells": 123, "mean_from_the_stack_with_no_layer": -0.237}, "r2SCAN": {"vacuum_step_hafnia_less_silica_eV": -0.748, "slab_gap_eV": 2.318, "highest_filled_state_shares": {"O": 0.95, "Si": 0.0, "Hf": 0.05, "La": 0.0, "Sn": 0.0}, "lowest_empty_state_shares": {"O": 0.53, "Si": 0.02, "Hf": 0.01, "La": 0.05, "Sn": 0.4}, "threshold_shift_V": -0.617, "largest_force_left_eV_per_angstrom": 0.064, "dopants": {"La": {"effective_coordination_number": 5.08, "oxygen_bond_angstrom": 2.408, "share_of_its_oxygens_on_Si": 0.25, "share_of_its_oxygens_on_Hf": 0.67}, "Sn": {"effective_coordination_number": 4.87, "oxygen_bond_angstrom": 2.024, "share_of_its_oxygens_on_Si": 0.6, "share_of_its_oxygens_on_Hf": 0.2}}, "Si_O_Si_bridges": 42, "oxygens_on_one_Si": 12, "O_O_bonds": 0}, "structure_from_the_learned_potentials": {"cell_angstrom": [10.5, 10.5, 30.0], "elements": "O O O O O Si Si O Si Si Si Si O O O O O O Si O O O Si O Si Si O Si Si O O O O O O Si O O O O Si O O O O Si Si Si O O O Si Si Si O O O O O O O Si O O O Si O O Si Si O O Hf O O O Hf Hf O O O O Hf O O Hf O O Hf O Hf O O O Hf O O O O O Hf Hf O O O O O O O Hf O O O O O O O Hf Hf Hf Hf O O O O O Hf O O Hf Hf O O Hf Hf O O Hf Hf O Hf Hf O O La O O O O O O La La O La O O La Sn O Sn O O O La", "tags": "000111011101001011000011101100111010001100010100101011000010011110001111122112112121112111222211122221122222211211121122211122222212112112111221111111111111111111111", "positions_angstrom": [[0.65, 7.372, 8.899], [7.923, 1.244, 9.128], [8.606, 9.774, 6.115], [10.4, 6.501, 13.43], [3.564, 2.154, 10.25], [7.715, 6.789, 10.371], [7.054, 9.508, 6.558], [6.621, 7.599, 11.322], [7.886, 2.838, 9.456], [3.887, 5.601, 12.91], [3.577, 5.791, 7.49], [1.084, 9.816, 12.171], [9.646, 9.429, 8.422], [1.666, 3.479, 5.563], [8.989, 7.759, 10.37], [0.365, 2.667, 7.661], [10.12, 3.762, 12.642], [1.702, 6.751, 11.238], [6.63, 6.561, 7.293], [2.725, 1.775, 7.184], [2.504, 6.864, 6.891], [7.392, 6.573, 8.738], [5.151, 2.118, 10.7], [1.038, 2.147, 11.156], [6.333, 7.558, 12.945], [6.426, 0.661, 8.865], [5.602, 0.61, 10.25], [0.047, 3.408, 11.101], [10.016, 9.482, 6.854], [9.395, 3.806, 5.79], [9.146, 3.053, 10.415], [8.104, 5.444, 11.199], [7.248, 3.516, 13.559], [0.58, 0.2, 6.671], [1.297, 2.276, 15.136], [1.262, 1.297, 7.674], [8.175, 3.65, 8.103], [7.003, 2.709, 5.864], [6.347, 3.096, 10.072], [4.623, 4.432, 13.742], [0.353, 3.848, 6.514], [1.536, 0.612, 9.103], [5.041, 6.431, 7.582], [5.198, 2.34, 12.279], [3.737, 4.37, 6.744], [1.316, 6.963, 12.802], [5.783, 1.675, 6.173], [3.136, 2.977, 6.179], [3.278, 0.392, 16.205], [4.432, 2.27, 5.446], [2.429, 0.095, 11.597], [7.929, 3.869, 6.517], [2.272, 5.447, 10.416], [2.204, 1.256, 10.477], [6.676, 9.743, 8.13], [6.801, 7.912, 6.388], [5.627, 1.62, 7.808], [6.175, 0.134, 5.731], [4.828, 6.896, 13.011], [0.434, 5.36, 7.131], [0.163, 8.031, 6.438], [10.194, 8.481, 9.621], [0.411, 9.27, 10.811], [6.313, 8.82, 13.973], [2.457, 6.044, 13.637], [0.928, 6.899, 7.344], [2.892, 5.455, 8.921], [7.207, 5.324, 6.406], [5.673, 3.16, 13.596], [10.282, 2.853, 20.06], [0.948, 4.52, 10.356], [10.311, 1.401, 20.794], [8.414, 5.048, 20.487], [1.522, 0.123, 22.541], [10.266, 8.228, 24.551], [4.997, 6.358, 18.893], [6.76, 7.709, 18.938], [3.269, 1.54, 23.025], [5.26, 1.11, 18.824], [1.076, 3.38, 19.23], [6.77, 0.17, 24.496], [10.331, 9.287, 20.682], [10.267, 6.788, 23.028], [8.312, 0.738, 18.834], [4.891, 8.883, 18.597], [8.119, 4.723, 16.918], [5.018, 7.903, 22.738], [3.276, 9.149, 20.534], [1.535, 10.23, 20.406], [6.756, 3.819, 20.556], [5.018, 9.376, 24.126], [8.529, 5.374, 22.542], [3.268, 0.17, 24.497], [8.515, 7.9, 22.74], [4.689, 5.262, 17.116], [3.29, 1.158, 20.856], [3.506, 5.016, 11.434], [6.764, 8.229, 24.554], [5.018, 2.654, 22.734], [6.77, 5.419, 24.497], [5.018, 4.125, 24.125], [1.583, 5.048, 20.472], [9.991, 5.54, 17.585], [10.271, 5.419, 24.501], [3.268, 5.421, 24.499], [3.269, 8.23, 24.552], [8.529, 0.123, 22.542], [1.521, 5.373, 22.542], [10.27, 0.168, 24.499], [10.385, 7.318, 18.687], [9.238, 4.698, 15.141], [8.519, 2.651, 22.739], [7.751, 5.835, 18.665], [8.702, 8.407, 18.9], [10.213, 6.41, 20.533], [1.518, 7.901, 22.741], [1.49, 0.75, 18.682], [3.267, 7.635, 19.142], [3.267, 6.79, 23.026], [6.766, 6.79, 23.028], [1.519, 9.375, 24.127], [6.779, 6.447, 20.888], [7.501, 2.935, 17.176], [10.28, 4.024, 21.194], [5.023, 0.127, 22.541], [10.27, 2.978, 24.549], [8.519, 9.374, 24.127], [6.767, 2.98, 24.55], [1.521, 2.651, 22.737], [1.521, 4.124, 24.126], [8.522, 10.12, 20.401], [3.271, 2.979, 24.551], [6.72, 9.104, 20.436], [5.106, 4.989, 20.443], [6.768, 1.541, 23.026], [5.124, 3.886, 18.563], [6.781, 1.142, 20.925], [8.522, 4.125, 24.126], [5.039, 10.353, 20.383], [7.535, 6.686, 13.678], [6.994, 2.229, 19.045], [10.27, 1.538, 23.025], [5.02, 5.376, 22.54], [3.326, 4.003, 20.549], [3.225, 2.374, 18.837], [6.379, 5.444, 16.221], [1.491, 8.655, 18.7], [1.571, 8.541, 13.108], [9.44, 10.499, 15.656], [0.095, 7.845, 16.518], [3.651, 7.048, 16.775], [9.69, 1.84, 14.296], [4.88, 8.97, 16.133], [3.239, 6.522, 20.876], [0.975, 5.607, 15.959], [3.226, 3.922, 16.474], [0.096, 0.206, 13.05], [8.53, 8.444, 15.328], [8.673, 5.12, 13.157], [1.82, 6.103, 18.724], [3.239, 2.201, 15.402], [8.902, 3.307, 19.324], [5.136, 2.205, 14.823], [6.864, 8.24, 16.906], [0.952, 10.159, 16.788]]}, "structure_after_r2SCAN": {"cell_angstrom": [10.5, 10.5, 30.0], "elements": "O O O O O Si Si O Si Si Si Si O O O O O O Si O O O Si O Si Si O Si Si O O O O O O Si O O O O Si O O O O Si Si Si O O O Si Si Si O O O O O O O Si O O O Si O O Si Si O O Hf O O O Hf Hf O O O O Hf O O Hf O O Hf O Hf O O O Hf O O O O O Hf Hf O O O O O O O Hf O O O O O O O Hf Hf Hf Hf O O O O O Hf O O Hf Hf O O Hf Hf O O Hf Hf O Hf Hf O O La O O O O O O La La O La O O La Sn O Sn O O O La", "tags": "000111011101001011000011101100111010001100010100101011000010011110001111122112112121112111222211122221122222211211121122211122222212112112111221111111111111111111111", "positions_angstrom": [[0.65, 7.372, 8.899], [7.923, 1.244, 9.128], [8.606, 9.774, 6.115], [10.313, 6.586, 13.178], [3.611, 2.145, 10.124], [7.746, 6.766, 10.321], [7.054, 9.508, 6.558], [6.556, 7.508, 11.182], [7.919, 2.836, 9.456], [3.86, 5.692, 12.887], [3.577, 5.791, 7.49], [1.046, 9.899, 12.112], [9.646, 9.429, 8.422], [1.666, 3.479, 5.563], [8.977, 7.795, 10.382], [0.365, 2.667, 7.661], [10.157, 3.71, 12.586], [1.799, 6.886, 11.196], [6.63, 6.561, 7.293], [2.725, 1.775, 7.184], [2.504, 6.864, 6.891], [7.392, 6.573, 8.738], [5.163, 2.147, 10.656], [1.169, 2.262, 11.068], [6.359, 7.533, 12.799], [6.426, 0.661, 8.865], [5.633, 0.624, 10.267], [0.096, 3.436, 11.055], [10.016, 9.482, 6.854], [9.395, 3.806, 5.79], [9.227, 3.027, 10.342], [8.174, 5.402, 11.065], [7.268, 3.537, 13.312], [0.58, 0.2, 6.671], [1.324, 1.984, 14.905], [1.262, 1.297, 7.674], [8.175, 3.65, 8.103], [7.003, 2.709, 5.864], [6.384, 3.107, 10.068], [4.641, 4.534, 13.711], [0.353, 3.848, 6.514], [1.536, 0.612, 9.103], [5.041, 6.431, 7.582], [5.078, 2.444, 12.22], [3.737, 4.37, 6.744], [1.281, 7.054, 12.73], [5.783, 1.675, 6.173], [3.136, 2.977, 6.179], [3.466, 0.168, 15.653], [4.432, 2.27, 5.446], [2.434, 0.152, 11.596], [7.929, 3.869, 6.517], [2.274, 5.525, 10.413], [2.256, 1.281, 10.432], [6.676, 9.743, 8.13], [6.801, 7.912, 6.388], [5.627, 1.62, 7.808], [6.175, 0.134, 5.731], [4.799, 7.003, 13.012], [0.434, 5.36, 7.131], [0.163, 8.031, 6.438], [10.192, 8.481, 9.616], [0.468, 9.261, 10.758], [6.462, 8.849, 13.722], [2.408, 6.118, 13.58], [0.928, 6.899, 7.344], [2.892, 5.455, 8.921], [7.207, 5.324, 6.406], [5.7, 3.253, 13.493], [10.434, 2.489, 19.453], [0.911, 4.66, 10.382], [10.455, 1.034, 20.197], [8.596, 4.692, 19.937], [1.674, -0.272, 21.979], [10.418, 7.833, 23.989], [5.089, 5.959, 18.376], [6.83, 7.332, 18.466], [3.421, 1.145, 22.463], [5.425, 0.722, 18.246], [1.222, 3.053, 18.633], [6.923, -0.225, 23.934], [10.499, 8.881, 19.933], [10.419, 6.393, 22.466], [8.405, 0.342, 18.251], [5.028, 8.53, 18.146], [8.271, 4.393, 16.572], [5.17, 7.508, 22.176], [3.455, 8.784, 20.085], [1.75, 9.903, 19.831], [6.958, 3.419, 20.048], [5.171, 8.981, 23.564], [8.682, 4.98, 21.98], [3.42, -0.224, 23.935], [8.667, 7.506, 22.178], [4.863, 4.906, 16.583], [3.445, 0.796, 20.289], [3.507, 5.072, 11.422], [6.917, 7.834, 23.992], [5.17, 2.259, 22.172], [6.922, 5.024, 23.935], [5.171, 3.731, 23.563], [1.729, 4.682, 19.929], [10.016, 5.354, 17.415], [10.423, 5.024, 23.939], [3.421, 5.026, 23.937], [3.421, 7.836, 23.99], [8.682, -0.272, 21.98], [1.673, 4.978, 21.98], [10.423, -0.226, 23.937], [10.556, 7.226, 18.42], [9.387, 4.613, 14.901], [8.671, 2.257, 22.177], [7.689, 5.428, 18.219], [8.733, 8.045, 18.385], [10.379, 6.104, 20.153], [1.67, 7.506, 22.179], [1.688, 0.453, 18.133], [3.433, 7.283, 18.669], [3.419, 6.396, 22.464], [6.918, 6.395, 22.466], [1.671, 8.981, 23.565], [6.909, 6.071, 20.376], [7.849, 2.49, 16.515], [10.429, 3.645, 20.605], [5.175, -0.268, 21.979], [10.423, 2.584, 23.987], [8.671, 8.98, 23.565], [6.919, 2.585, 23.988], [1.674, 2.256, 22.175], [1.673, 3.73, 23.564], [8.621, 9.763, 19.83], [3.423, 2.584, 23.989], [6.844, 8.737, 19.966], [5.324, 4.582, 19.898], [6.92, 1.147, 22.464], [5.409, 3.481, 17.982], [6.952, 0.778, 20.34], [8.674, 3.73, 23.564], [5.19, 9.986, 19.842], [7.499, 6.585, 13.501], [7.125, 1.862, 18.451], [10.422, 1.143, 22.463], [5.172, 4.981, 21.978], [3.498, 3.664, 19.939], [3.418, 2.034, 18.277], [6.568, 5.016, 15.736], [1.776, 8.41, 18.209], [1.499, 8.638, 13.114], [9.597, 10.246, 15.412], [0.267, 7.601, 16.226], [3.768, 6.672, 16.297], [9.532, 1.762, 14.323], [4.973, 8.678, 15.668], [3.35, 6.146, 20.351], [1.193, 5.348, 15.917], [3.233, 3.663, 16.152], [-0.013, 0.316, 12.837], [8.716, 8.173, 15.102], [8.719, 5.075, 12.997], [1.905, 5.842, 18.238], [3.271, 2.007, 14.97], [9.047, 2.957, 18.721], [5.226, 2.284, 14.72], [6.901, 7.811, 16.453], [1.204, 9.855, 16.214]]}, "run_times": ["melt and quench of 2 cells with the learned potential PET-MAD, 64 runs (165 atoms): 2,073 to 5,273 s each on 4 vCPUs (AMD EPYC, Intel Xeon).", "r²SCAN relaxation, 128 runs (165 atoms): 131 to 2,076 s each on 16 vCPUs (AMD EPYC, Intel Xeon).", "HSE06 single point, 4 runs (165 atoms): 405 to 463 s each on 16 vCPUs (AMD EPYC)."]}